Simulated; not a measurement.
{"formula": "Zr6FeZn", "space_group": "I4/mmm", "property": "plasma frequency and Fermi velocity", "method": {"name": "r²SCAN", "program": "The DFT code and BoltzTraP2 26.3.1", "known_error": "In our tests on 28 metals, its plasma frequencies missed the measured ones by 13% in the median and were mostly too high, most of all in the magnets Fe and FeSn, at 1.7 and 2.6 times the measured."}, "notes": ["BoltzTraP2 interpolated the bands from 180 irreducible k-points. The sums over the Fermi surface are at 300 K, without spin–orbit coupling. The plasma frequency is Drude's, unscreened. All electrons are taken to have one mean free path λ, which isn't calculated. Correlations that make electrons heavier are left out.", "These are the figures of the magnetic order that is given, and can change much with that order.", "The remaining notes are on the crystal's structure and ground state.", "r²SCAN puts the magnetic metals Cr, Fe and Co too low in energy beside many of their compounds, so one that has been made can seem unstable, most of all where that element is among its competing phases.", "r²SCAN can give a metal moments that are too large, or that the real one lacks, and can choose the wrong order."], "structure": {"cell": {"a": 4.575, "c": 15.621}, "sites": [["Zr", "4e", 0, 0, 0.2494], ["Zr", "8g", 0, 0.5, 0.1087], ["Fe", "2a", 0, 0, 0], ["Zn", "2b", 0, 0, 0.5]], "relaxed_in": "r²SCAN", "starting_structure": "a calculated one from the Alexandria database"}, "values": {"plasma_frequency_eV": 2.89, "rms_fermi_velocity_1e5_m_per_s": 2.96, "resistivity_times_mean_free_path_1e-16_ohm_m2": 18.5, "lowest_plasma_frequency_eV": 2.09, "highest_plasma_frequency_eV": 3.21, "resistivity_times_mean_free_path_along_best_axis_1e-16_ohm_m2": 14.8, "resistivity_times_mean_free_path_along_worst_axis_1e-16_ohm_m2": 36.6}, "ground_state": {"method": "r²SCAN", "program": "dft", "energy_above_hull_meV_per_atom": 66, "magnetic_order": "antiferromagnetic"}, "notes_on_the_results": {"notes": ["The plasma frequency is 3.21 eV in the ab plane and 2.09 along c, with a root mean square of 2.89. On their own k-mesh, these sums have 0.74 states per eV and atom at the Fermi level.", "The resistivity times λ is 14.8 × 10⁻¹⁶ Ω m² in the ab plane and 36.6 along c, with a harmonic mean of 18.5."]}, "run_times": {"this_property": ["r²SCAN single point with band energies, 5 runs (16 atoms, 256 k-points, spin-polarised): from 21 s (bands at 40 k-points) to 83 s (bands at 320 k-points) on 16 vCPUs (AMD EPYC), summing to 4.0 min.", "BoltzTraP2, band interpolation and Boltzmann transport, 3 runs (16 atoms, 40 bands): from 4 s (180 irreducible k-points) to 7 s (40 irreducible k-points) on 4 vCPUs (AMD EPYC), summing to 17 s.", "Together these used 65 vCPU-minutes."]}}